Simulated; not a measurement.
{"material": "amorphous Zr₆₈Si₃₂", "family": "amorphous metals", "design": {"base": "Zr", "second": "Si", "second_percent": 32, "third": null, "third_percent": 0, "fourth": null, "fourth_percent": 0}, "nominal_atomic_percent": {"Si": 32.0, "Zr": 68.0}, "method": "One cell of this glass, which learned potentials quenched from the melt and DFT then relaxed. One cell's values scatter about the glass's. So fast a quench leaves more disorder than a real glass has, and the composition may really crystallise or unmix. VASP then calculated the cells in r²SCAN at one k-point, without spin. A cell counts as relaxed if no force is over 0.15 eV/Å. For the moduli, our DFT code relaxed the atoms of this cell further, to a tolerance of 0.01 eV/Å, in r²SCAN at one k-point, at VASP's volume and with spin treated as in VASP. No atom moved by more than 0.03 Å. Our DFT code then relaxed the atoms again under each of six strains, at ±1%. A cell gives no moduli if an atom then moves by over 0.15 Å. One k-point is coarse for a metal, so a finer mesh could move the moduli either way. The moduli are Voigt's averages, an upper bound. Neighbours are counted within the mean of their solid-angle shells, and their means are over the atoms. The mean bond length averages each kind of bond's median. The formation energy is from the elements' crystals and molecules, whose runs had their own cutoff and k-meshes, with no correction.", "check_against_measurements": {"summary": "Against measurements on amorphous metals, this method's mean error, and its root-mean-square error in a change, were: density 3% high and 9% (31 cases); Young's modulus 9% low and 17% (58 cases, and 2 with no value). Over amorphous materials of all sorts, they were 1% high and 2% for 50 bond lengths, and 1% high and 13% for 53 coordination numbers. No formation energy or thermal conductivity was compared. Magnetisations were compared almost only for alloys rich in Fe, Co and Ni. The spins start parallel, so a dilute alloy can keep a moment here and really be no ferromagnet, as Co₄₅Y₅₅ did, with 0.12 T. Moduli for which DFT relaxed the atoms under strain, as here, weren't compared with measurements. In those that were, a learned potential proposed how the atoms shift, which relaxes them less fully, and so gives stiffer values. So this record's method is probably further below measured moduli, on average, than that comparison shows.", "properties": {"density": {"bar": "missed, with an error in a change of 9%, against a bar of 5.5% and 80% for predicting no change", "least_change_taken_as_resolved": "10%"}, "Young's modulus": {"bar": "unchecked", "least_change_taken_as_resolved": "22%"}}}, "atoms_in_the_cell": {"Si": 32, "Zr": 68}, "density_g_per_cm3": 5.838, "youngs_modulus_gpa": 115.946, "mean_coordination": 11.86, "mean_bond_length_angstrom": 3.066, "formation_energy_ev_per_atom": -0.529, "bulk_modulus_gpa": 113.93, "shear_modulus_gpa": 43.576, "failures": [], "structure_from_the_learned_potential": {"cubic_cell_side_angstrom": 12.639, "positions_angstrom": {"Si": [[0.746, 9.615, 8.071], [5.575, 5.956, 4.079], [10.947, 8.961, 11.387], [0.991, 6.663, 1.52], [4.784, 2.02, 3.387], [7.079, 2.955, 6.16], [4.693, 2.959, 11.86], [8.918, 8.0, 6.385], [11.767, 2.469, 10.889], [5.277, 5.42, 7.803], [4.695, 12.061, 0.96], [4.71, 6.519, 0.574], [4.223, 9.359, 3.949], [11.994, 2.11, 3.578], [8.953, 4.881, 1.471], [1.817, 5.841, 10.17], [8.556, 12.466, 1.831], [3.757, 10.008, 11.057], [11.859, 11.211, 12.184], [5.245, 0.314, 8.513], [11.326, 6.383, 1.993], [2.566, 12.329, 5.969], [11.47, 9.813, 3.547], [4.755, 9.259, 7.309], [10.379, 12.027, 6.786], [9.939, 3.722, 6.911], [1.914, 5.267, 5.267], [1.392, 0.053, 2.582], [0.307, 2.366, 8.673], [7.96, 6.442, 10.42], [7.298, 8.997, 0.53], [8.457, 12.073, 9.811]], "Zr": [[1.629, 9.814, 2.97], [3.105, 1.695, 1.147], [12.527, 3.39, 6.096], [0.195, 1.729, 0.783], [9.605, 7.782, 3.654], [5.978, 10.612, 9.419], [2.563, 7.854, 12.263], [7.132, 0.748, 4.092], [12.564, 12.17, 4.807], [5.709, 11.215, 5.927], [3.291, 8.0, 9.07], [6.982, 11.499, 12.227], [3.238, 6.864, 3.018], [4.812, 1.224, 5.999], [5.778, 8.005, 11.273], [9.477, 4.017, 11.243], [2.007, 11.348, 0.345], [9.159, 11.069, 4.451], [11.678, 4.257, 0.362], [10.847, 6.162, 6.344], [0.792, 4.365, 2.907], [4.508, 5.423, 10.473], [7.559, 5.633, 5.856], [2.23, 9.636, 5.874], [2.017, 3.029, 10.773], [10.924, 10.944, 9.418], [11.401, 12.157, 2.11], [12.3, 8.92, 1.104], [11.726, 4.709, 9.115], [3.959, 6.997, 6.077], [3.095, 11.189, 8.528], [9.68, 2.307, 1.88], [4.682, 4.243, 2.008], [9.887, 1.575, 5.175], [6.612, 8.467, 4.966], [10.295, 1.553, 8.742], [2.418, 4.771, 0.27], [3.792, 12.031, 3.492], [6.678, 10.632, 2.708], [6.773, 7.635, 8.22], [0.705, 6.931, 7.563], [7.232, 3.747, 3.385], [0.179, 7.269, 4.193], [0.874, 9.617, 10.655], [7.706, 0.63, 7.358], [9.406, 7.104, 0.004], [7.15, 1.711, 10.586], [9.91, 0.506, 11.942], [5.166, 2.913, 8.766], [12.376, 6.647, 11.607], [4.16, 0.341, 11.029], [10.225, 7.581, 9.033], [2.168, 2.02, 4.399], [7.952, 4.335, 8.662], [2.522, 4.525, 7.891], [11.382, 9.399, 6.281], [8.397, 10.281, 7.565], [6.971, 6.887, 2.109], [2.704, 1.516, 8.071], [6.829, 4.728, 12.393], [0.313, 12.326, 7.571], [10.334, 4.558, 3.897], [4.586, 9.34, 1.218], [4.495, 4.009, 5.404], [6.39, 1.6, 1.059], [8.415, 9.371, 10.579], [0.652, 0.229, 10.491], [9.561, 10.068, 1.136]]}}, "structure_relaxed_by_dft": {"cubic_cell_side_angstrom": 12.641, "positions_angstrom": {"Si": [[0.761, 9.605, 8.085], [5.529, 6.0, 4.1], [10.981, 8.914, 11.369], [0.883, 6.446, 1.495], [4.775, 2.022, 3.387], [7.072, 3.008, 6.163], [4.717, 2.951, 11.838], [8.885, 8.088, 6.362], [11.791, 2.557, 10.924], [5.319, 5.402, 7.787], [4.673, 12.059, 0.928], [4.651, 6.492, 0.539], [4.205, 9.372, 3.88], [12.081, 2.256, 3.335], [8.966, 5.014, 1.593], [1.824, 5.827, 10.151], [8.543, 12.437, 1.834], [3.705, 9.98, 11.04], [11.907, 11.308, 12.255], [5.314, 0.3, 8.516], [11.139, 6.538, 1.837], [2.635, 12.235, 5.98], [11.41, 9.793, 3.503], [4.772, 9.236, 7.316], [10.426, 12.029, 6.753], [9.93, 3.637, 6.876], [1.865, 5.373, 5.375], [1.399, 0.137, 2.624], [0.32, 2.369, 8.597], [7.788, 6.369, 10.442], [7.295, 9.036, 0.52], [8.44, 12.119, 9.853]], "Zr": [[1.54, 9.922, 3.133], [3.096, 1.722, 1.132], [12.554, 3.472, 6.047], [0.267, 1.506, 0.559], [9.519, 7.709, 3.669], [5.925, 10.589, 9.466], [2.508, 7.782, 12.232], [7.167, 0.784, 4.124], [12.591, 12.17, 4.817], [5.692, 11.231, 5.941], [3.229, 8.017, 9.05], [6.993, 11.518, 12.221], [3.153, 6.928, 2.99], [4.867, 1.22, 5.994], [5.755, 8.026, 11.29], [9.529, 4.016, 11.335], [2.009, 11.341, 0.419], [9.19, 11.135, 4.451], [11.75, 4.16, 0.806], [10.754, 6.166, 6.354], [1.412, 4.202, 2.928], [4.551, 5.427, 10.44], [7.561, 5.659, 5.881], [2.269, 9.542, 5.884], [2.068, 3.019, 10.675], [10.939, 10.94, 9.486], [11.369, 12.246, 2.187], [12.442, 8.901, 1.074], [11.66, 4.695, 9.058], [3.983, 6.975, 6.098], [3.134, 11.179, 8.485], [9.511, 2.344, 1.925], [4.624, 4.289, 2.083], [10.033, 1.579, 5.078], [6.563, 8.496, 4.947], [10.308, 1.532, 8.779], [2.424, 4.71, 0.192], [3.828, 12.064, 3.464], [6.642, 10.665, 2.692], [6.771, 7.664, 8.209], [0.641, 6.917, 7.592], [7.194, 3.797, 3.412], [0.041, 7.106, 4.122], [0.903, 9.708, 10.684], [7.776, 0.732, 7.34], [9.313, 7.131, 12.552], [7.145, 1.74, 10.616], [9.951, 0.581, 11.977], [5.229, 2.9, 8.746], [12.334, 6.553, 11.63], [4.1, 0.322, 10.978], [10.046, 7.411, 9.071], [2.205, 1.933, 4.599], [8.045, 4.332, 8.663], [2.559, 4.497, 7.888], [11.404, 9.355, 6.257], [8.421, 10.349, 7.596], [6.872, 6.947, 2.086], [2.751, 1.484, 8.041], [6.865, 4.728, 12.514], [0.355, 12.269, 7.559], [10.47, 4.582, 3.862], [4.56, 9.357, 1.191], [4.443, 4.007, 5.411], [6.333, 1.566, 1.12], [8.432, 9.382, 10.548], [0.636, 0.271, 10.424], [9.615, 10.07, 1.079]]}}, "run_times": ["tight r²SCAN relaxation in our DFT code, 6 runs (100 atoms): 20 to 70 s each on 16 vCPUs (AMD EPYC).", "r²SCAN relaxations in our DFT code at a strain of each sign, 30 runs (100 atoms): 38 to 180 s each on 16 vCPUs (AMD EPYC, Intel Xeon)."]}